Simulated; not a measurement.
{"material": "amorphous In₀.₆Si₀.₄O₁.₇ on 4H-SiC", "family": "amorphous insulators on GaN and silicon carbide", "design": {"channel": "4H-SiC", "host": "In", "guest": "Si", "share": 0.4, "nitrogen": 0}, "what": "one periodic stack of amorphous In₀.₆Si₀.₄O₁.₇ and 4H-SiC(0001), with two interfaces", "formula": "In24C120H24O80Si136", "method": "Quenched from the melt with the learned potential PET-MAD, and partly relaxed in r²SCAN with the channel's inner planes held. The barriers use this stack's line-up, HSE06 edges for the channel, and dielectric-dependent PBE0 edges for the vibrating glass. The channel is two mirrored halves, whose backs are capped with hydrogen and face each other across a gap.", "check_against_measurements": {"summary": "Barriers for holes were compared with 18 photoemission values from three groups, mostly of simple oxides on GaN. A change of insulator within one group's values was 0.63 eV off, against 1.03 eV for predicting no change, but among the metal oxides alone it was hardly better than predicting no change. Barriers for electrons failed the same check (1.6 eV off, no better than no change), and oxynitrides, the interface's own dipole and the other properties are unchecked.", "properties": {"barrier for holes": {"bar": "missed, with an error in a change of 0.63 eV, where 0.5 was allowed and predicting no change gives 1.03", "least_change_taken_as_resolved": "0.65 eV"}}, "failed": {"barrier for electrons": "an error in a change of 1.63 eV, against a bar of 0.50 and 1.60 for predicting no change"}}, "known_limit": "Against 12 measured cases on GaN and SiC, ten of this method's conduction edges were within about 0.8 eV, as often high as low. MgO's was about 3 eV too low, and that of an oxide of Al and Ti 1.5 eV too high. So a change in the barrier for electrons between insulators was no better than predicting none.", "caveats": ["By our own rule, a cell is partly crystallised if its cations' strongest Bragg peak is over half a perfect crystal's. Glassy ones have 0.15 to 0.4 of it, and some lie between.", "The hybrid's gaps of these glasses can miss those of real films by about 2 eV either way. Silica's is 9.9 eV against a measured 8.9 (Afanas'ev and Stesmans, 2000), and MgO's barriers on GaN are 2.3 eV for holes and 0.1 for electrons, against a measured 1.2 and 2.8 (Supardan and colleagues, 2019)."], "quench_ps": 13.8, "partly_crystallised": false, "strongest_bragg_peak_of_the_cations": 0.187, "barriers_ev": {"electrons": -1.003, "holes": 2.446}, "r2scan_gap_at_one_k_point_ev": 1.533, "largest_force_left_ev_angstrom": 0.276, "structure_from_learned_potential": {"lattice_angstrom": [[9.228, 5.328, 0.0], [-9.228, 5.328, 0.0], [0.0, 0.0, 45.49]], "sites_fractional": [["Si", 0.0025, 0.5027, 0.6044], ["Si", 0.1678, 0.8323, 0.602], ["Si", 0.9968, 0.9999, 0.6005], ["Si", 0.1682, 0.3353, 0.603], ["Si", 0.3384, 0.6696, 0.6028], ["Si", 0.3251, 0.1667, 0.6039], ["Si", 0.4985, 0.5043, 0.6017], ["Si", 0.6678, 0.8379, 0.6012], ["Si", 0.5005, 0.0093, 0.6036], ["Si", 0.6651, 0.3386, 0.6013], ["Si", 0.8323, 0.6725, 0.6031], ["Si", 0.8344, 0.1713, 0.6031], ["C", 0.1694, 0.6666, 0.5891], ["C", 0.3322, 0.0044, 0.5894], ["C", 0.1642, 0.1678, 0.5886], ["C", 0.3324, 0.5021, 0.5882], ["C", 0.5009, 0.84, 0.5896], ["C", 0.4942, 0.3332, 0.5892], ["C", 0.6664, 0.6695, 0.5878], ["C", 0.8328, 0.004, 0.5876], ["C", 0.6672, 0.1715, 0.5887], ["C", 0.8355, 0.5058, 0.5898], ["C", 0.0004, 0.8337, 0.5883], ["C", 0.0024, 0.3368, 0.5895], ["Si", 0.167, 0.6659, 0.5475], ["Si", 0.3333, 0.0014, 0.5475], ["Si", 0.1665, 0.167, 0.547], ["Si", 0.3327, 0.5004, 0.547], ["Si", 0.5, 0.8347, 0.5475], ["Si", 0.4982, 0.3325, 0.5473], ["Si", 0.6669, 0.667, 0.5468], ["Si", 0.8331, 0.0009, 0.5467], ["Si", 0.6668, 0.1672, 0.5473], ["Si", 0.8342, 0.5016, 0.5477], ["Si", 0.9997, 0.8328, 0.547], ["Si", 0.0006, 0.3342, 0.5477], ["C", 0.1667, 0.5, 0.5333], ["C", 0.3333, 0.8333, 0.5333], ["C", 0.1667, 1.0, 0.5333], ["C", 0.3333, 0.3333, 0.5333], ["C", 0.5, 0.6667, 0.5333], ["C", 0.5, 0.1667, 0.5333], ["C", 0.6667, 0.5, 0.5333], ["C", 0.8333, 0.8333, 0.5333], ["C", 0.6667, 1.0, 0.5333], ["C", 0.8333, 0.3333, 0.5333], ["C", 0.0, 0.6667, 0.5333], ["C", 0.0, 0.1667, 0.5333], ["Si", 0.1667, 0.5, 0.4917], ["Si", 0.3333, 0.8333, 0.4917], ["Si", 0.1667, 1.0, 0.4917], ["Si", 0.3333, 0.3333, 0.4917], ["Si", 0.5, 0.6667, 0.4917], ["Si", 0.5, 0.1667, 0.4917], ["Si", 0.6667, 0.5, 0.4917], ["Si", 0.8333, 0.8333, 0.4917], ["Si", 0.6667, 1.0, 0.4917], ["Si", 0.8333, 0.3333, 0.4917], ["Si", 0.0, 0.6667, 0.4917], ["Si", 0.0, 0.1667, 0.4917], ["C", 0.1667, 0.6667, 0.4779], ["C", 0.3333, 0.0, 0.4779], ["C", 0.1667, 0.1667, 0.4779], ["C", 0.3333, 0.5, 0.4779], ["C", 0.5, 0.8333, 0.4779], ["C", 0.5, 0.3333, 0.4779], ["C", 0.6667, 0.6667, 0.4779], ["C", 0.8333, 0.0, 0.4779], ["C", 0.6667, 0.1667, 0.4779], ["C", 0.8333, 0.5, 0.4779], ["C", 0.0, 0.8333, 0.4779], ["C", 0.0, 0.3333, 0.4779], ["Si", 0.1667, 0.6667, 0.4364], ["Si", 0.3333, 0.0, 0.4364], ["Si", 0.1667, 0.1667, 0.4364], ["Si", 0.3333, 0.5, 0.4364], ["Si", 0.5, 0.8333, 0.4364], ["Si", 0.5, 0.3333, 0.4364], ["Si", 0.6667, 0.6667, 0.4364], ["Si", 0.8333, 0.0, 0.4364], ["Si", 0.6667, 0.1667, 0.4364], ["Si", 0.8333, 0.5, 0.4364], ["Si", 0.0, 0.8333, 0.4364], ["Si", 0.0, 0.3333, 0.4364], ["C", 1.0, 0.5, 0.4227], ["C", 0.1667, 0.8333, 0.4227], ["C", 0.0, 0.0, 0.4227], ["C", 0.1667, 0.3333, 0.4227], ["C", 0.3333, 0.6667, 0.4227], ["C", 0.3333, 0.1667, 0.4227], ["C", 0.5, 0.5, 0.4227], ["C", 0.6667, 0.8333, 0.4227], ["C", 0.5, 1.0, 0.4227], ["C", 0.6667, 0.3333, 0.4227], ["C", 0.8333, 0.6667, 0.4227], ["C", 0.8333, 0.1667, 0.4227], ["Si", 1.0, 0.5, 0.381], ["Si", 0.1667, 0.8333, 0.381], ["Si", 0.0, 0.0, 0.381], ["Si", 0.1667, 0.3333, 0.381], ["Si", 0.3333, 0.6667, 0.381], ["Si", 0.3333, 0.1667, 0.381], ["Si", 0.5, 0.5, 0.381], ["Si", 0.6667, 0.8333, 0.381], ["Si", 0.5, 1.0, 0.381], ["Si", 0.6667, 0.3333, 0.381], ["Si", 0.8333, 0.6667, 0.381], ["Si", 0.8333, 0.1667, 0.381], ["C", 0.1667, 0.6667, 0.3672], ["C", 0.3333, 0.0, 0.3672], ["C", 0.1667, 0.1667, 0.3672], ["C", 0.3333, 0.5, 0.3672], ["C", 0.5, 0.8333, 0.3672], ["C", 0.5, 0.3333, 0.3672], ["C", 0.6667, 0.6667, 0.3672], ["C", 0.8333, 0.0, 0.3672], ["C", 0.6667, 0.1667, 0.3672], ["C", 0.8333, 0.5, 0.3672], ["C", 0.0, 0.8333, 0.3672], ["C", 0.0, 0.3333, 0.3672], ["H", 0.1667, 0.6667, 0.3436], ["H", 0.3333, 0.0, 0.3436], ["H", 0.1667, 0.1667, 0.3436], ["H", 0.3333, 0.5, 0.3436], ["H", 0.5, 0.8333, 0.3436], ["H", 0.5, 0.3333, 0.3436], ["H", 0.6667, 0.6667, 0.3436], ["H", 0.8333, 0.0, 0.3436], ["H", 0.6667, 0.1667, 0.3436], ["H", 0.8333, 0.5, 0.3436], ["H", 0.0, 0.8333, 0.3436], ["H", 0.0, 0.3333, 0.3436], ["Si", 0.0002, 0.5025, 0.9999], ["Si", 0.1727, 0.8368, 0.0006], ["Si", 0.0001, 0.9984, 0.9997], ["Si", 0.1708, 0.3378, 0.9989], ["Si", 0.3323, 0.668, 0.0], ["Si", 0.3325, 0.1672, 0.0014], ["Si", 0.5029, 0.5022, 0.9977], ["Si", 0.6684, 0.8352, 0.998], ["Si", 0.5011, 0.0061, 0.9988], ["Si", 0.6633, 0.3314, 0.0012], ["Si", 0.836, 0.6659, 0.9998], ["Si", 0.8376, 0.1695, 0.999], ["C", 0.1669, 0.668, 0.0144], ["C", 0.3364, 0.003, 0.0149], ["C", 0.1657, 0.1679, 0.0134], ["C", 0.3371, 0.5026, 0.0131], ["C", 0.5015, 0.8375, 0.0121], ["C", 0.4989, 0.3361, 0.0143], ["C", 0.6689, 0.6684, 0.0124], ["C", 0.8341, 0.9999, 0.0132], ["C", 0.6688, 0.1672, 0.0137], ["C", 0.8317, 0.4985, 0.014], ["C", 0.0023, 0.8336, 0.0135], ["C", 0.004, 0.3373, 0.0133], ["Si", 0.1666, 0.6667, 0.0554], ["Si", 0.3342, 0.0004, 0.0557], ["Si", 0.1662, 0.167, 0.0551], ["Si", 0.3341, 0.5002, 0.0548], ["Si", 0.5006, 0.8347, 0.0545], ["Si", 0.4997, 0.3343, 0.0554], ["Si", 0.6669, 0.667, 0.0545], ["Si", 0.8332, 0.9997, 0.0548], ["Si", 0.6669, 0.1663, 0.0551], ["Si", 0.8329, 0.4996, 0.0554], ["Si", 0.0002, 0.8334, 0.0551], ["Si", 0.0009, 0.3342, 0.0549], ["C", 0.1667, 0.5, 0.0691], ["C", 0.3333, 0.8333, 0.0691], ["C", 0.1667, 1.0, 0.0691], ["C", 0.3333, 0.3333, 0.0691], ["C", 0.5, 0.6667, 0.0691], ["C", 0.5, 0.1667, 0.0691], ["C", 0.6667, 0.5, 0.0691], ["C", 0.8333, 0.8333, 0.0691], ["C", 0.6667, 1.0, 0.0691], ["C", 0.8333, 0.3333, 0.0691], ["C", 0.0, 0.6667, 0.0691], ["C", 0.0, 0.1667, 0.0691], ["Si", 0.1667, 0.5, 0.1107], ["Si", 0.3333, 0.8333, 0.1107], ["Si", 0.1667, 1.0, 0.1107], ["Si", 0.3333, 0.3333, 0.1107], ["Si", 0.5, 0.6667, 0.1107], ["Si", 0.5, 0.1667, 0.1107], ["Si", 0.6667, 0.5, 0.1107], ["Si", 0.8333, 0.8333, 0.1107], ["Si", 0.6667, 1.0, 0.1107], ["Si", 0.8333, 0.3333, 0.1107], ["Si", 0.0, 0.6667, 0.1107], ["Si", 0.0, 0.1667, 0.1107], ["C", 0.1667, 0.6667, 0.1246], ["C", 0.3333, 0.0, 0.1246], ["C", 0.1667, 0.1667, 0.1246], ["C", 0.3333, 0.5, 0.1246], ["C", 0.5, 0.8333, 0.1246], ["C", 0.5, 0.3333, 0.1246], ["C", 0.6667, 0.6667, 0.1246], ["C", 0.8333, 0.0, 0.1246], ["C", 0.6667, 0.1667, 0.1246], ["C", 0.8333, 0.5, 0.1246], ["C", 0.0, 0.8333, 0.1246], ["C", 0.0, 0.3333, 0.1246], ["Si", 0.1667, 0.6667, 0.1661], ["Si", 0.3333, 0.0, 0.1661], ["Si", 0.1667, 0.1667, 0.1661], ["Si", 0.3333, 0.5, 0.1661], ["Si", 0.5, 0.8333, 0.1661], ["Si", 0.5, 0.3333, 0.1661], ["Si", 0.6667, 0.6667, 0.1661], ["Si", 0.8333, 0.0, 0.1661], ["Si", 0.6667, 0.1667, 0.1661], ["Si", 0.8333, 0.5, 0.1661], ["Si", 0.0, 0.8333, 0.1661], ["Si", 0.0, 0.3333, 0.1661], ["C", 1.0, 0.5, 0.1798], ["C", 0.1667, 0.8333, 0.1798], ["C", 0.0, 0.0, 0.1798], ["C", 0.1667, 0.3333, 0.1798], ["C", 0.3333, 0.6667, 0.1798], ["C", 0.3333, 0.1667, 0.1798], ["C", 0.5, 0.5, 0.1798], ["C", 0.6667, 0.8333, 0.1798], ["C", 0.5, 1.0, 0.1798], ["C", 0.6667, 0.3333, 0.1798], ["C", 0.8333, 0.6667, 0.1798], ["C", 0.8333, 0.1667, 0.1798], ["Si", 1.0, 0.5, 0.2214], ["Si", 0.1667, 0.8333, 0.2214], ["Si", 0.0, 0.0, 0.2214], ["Si", 0.1667, 0.3333, 0.2214], ["Si", 0.3333, 0.6667, 0.2214], ["Si", 0.3333, 0.1667, 0.2214], ["Si", 0.5, 0.5, 0.2214], ["Si", 0.6667, 0.8333, 0.2214], ["Si", 0.5, 1.0, 0.2214], ["Si", 0.6667, 0.3333, 0.2214], ["Si", 0.8333, 0.6667, 0.2214], ["Si", 0.8333, 0.1667, 0.2214], ["C", 0.1667, 0.6667, 0.2353], ["C", 0.3333, 0.0, 0.2353], ["C", 0.1667, 0.1667, 0.2353], ["C", 0.3333, 0.5, 0.2353], ["C", 0.5, 0.8333, 0.2353], ["C", 0.5, 0.3333, 0.2353], ["C", 0.6667, 0.6667, 0.2353], ["C", 0.8333, 0.0, 0.2353], ["C", 0.6667, 0.1667, 0.2353], ["C", 0.8333, 0.5, 0.2353], ["C", 0.0, 0.8333, 0.2353], ["C", 0.0, 0.3333, 0.2353], ["H", 0.1667, 0.6667, 0.2588], ["H", 0.3333, 0.0, 0.2588], ["H", 0.1667, 0.1667, 0.2588], ["H", 0.3333, 0.5, 0.2588], ["H", 0.5, 0.8333, 0.2588], ["H", 0.5, 0.3333, 0.2588], ["H", 0.6667, 0.6667, 0.2588], ["H", 0.8333, 0.0, 0.2588], ["H", 0.6667, 0.1667, 0.2588], ["H", 0.8333, 0.5, 0.2588], ["H", 0.0, 0.8333, 0.2588], ["H", 0.0, 0.3333, 0.2588], ["O", 0.4771, 0.6628, 0.7403], ["Si", 0.2253, 0.2486, 0.665], ["O", 0.7432, 0.9947, 0.9163], ["O", 0.115, 0.0997, 0.909], ["O", 0.1683, 0.8638, 0.8047], ["O", 0.4586, 0.1142, 0.7881], ["O", 0.6938, 0.1001, 0.8066], ["O", 0.0035, 0.5013, 0.6401], ["O", 0.6692, 0.3461, 0.6933], ["O", 0.4849, 0.2242, 0.917], ["O", 0.6559, 0.4356, 0.8729], ["O", 0.2364, 0.0626, 0.8516], ["O", 0.3683, 0.5779, 0.8476], ["In", 0.0578, 0.4627, 0.8781], ["O", 0.1784, 0.1728, 0.7782], ["Si", 0.7906, 0.1247, 0.8929], ["O", 0.8241, 0.9474, 0.7423], ["O", 0.6841, 0.8394, 0.6372], ["In", 0.3722, 0.4536, 0.7234], ["O", 0.8718, 0.6712, 0.7103], ["O", 0.1798, 0.3408, 0.9626], ["Si", 0.4905, 0.1776, 0.95], ["O", 0.7111, 0.7283, 0.9107], ["O", 0.6589, 0.3468, 0.6369], ["In", 0.2675, 0.0965, 0.8067], ["Si", 0.1559, 0.309, 0.7755], ["In", 0.6927, 0.2047, 0.6639], ["O", 0.4374, 0.9411, 0.8348], ["O", 0.8246, 0.6978, 0.6398], ["O", 0.4792, 0.7563, 0.9171], ["O", 0.7634, 0.4235, 0.7629], ["In", 0.8632, 0.8877, 0.857], ["In", 0.1092, 0.9268, 0.9318], ["O", 0.298, 0.7439, 0.7705], ["In", 0.7337, 0.7478, 0.7205], ["O", 0.5647, 0.6311, 0.6867], ["O", 0.5556, 0.8076, 0.7888], ["Si", 0.6744, 0.5067, 0.7727], ["O", 0.0989, 0.8025, 0.7488], ["In", 0.1407, 0.6055, 0.6734], ["O", 0.1911, 0.8474, 0.9652], ["Si", 0.5448, 0.0926, 0.8155], ["O", 0.8481, 0.174, 0.9641], ["In", 0.6231, 0.4934, 0.9196], ["O", 0.2762, 0.9274, 0.9026], ["O", 0.1704, 0.3689, 0.7423], ["Si", 0.1552, 0.7581, 0.7782], ["In", 0.3193, 0.2086, 0.8869], ["O", 0.4484, 0.8042, 0.6856], ["Si", 0.8329, 0.8524, 0.6517], ["O", 0.1031, 0.3386, 0.8459], ["In", 0.8994, 0.1862, 0.8241], ["O", 0.3228, 0.6624, 0.9647], ["O", 0.0038, 0.996, 0.9635], ["In", 0.3071, 0.9787, 0.6662], ["O", 0.0471, 0.5655, 0.7179], ["O", 0.4986, 0.0314, 0.6395], ["O", 0.3572, 0.3364, 0.8392], ["O", 0.6588, 0.7446, 0.8399], ["In", 0.2818, 0.7681, 0.9287], ["O", 0.9939, 0.516, 0.9642], ["O", 0.6829, 0.187, 0.8865], ["O", 0.2851, 0.5317, 0.6861], ["Si", 0.0339, 0.7144, 0.718], ["In", 0.5954, 0.4557, 0.6683], ["O", 0.9952, 0.284, 0.7843], ["In", 0.6249, 0.2554, 0.7347], ["O", 0.826, 0.2421, 0.729], ["O", 0.6673, 0.831, 0.9623], ["O", 0.8333, 0.1747, 0.6384], ["O", 0.3417, 0.1617, 0.9653], ["O", 0.2689, 0.4419, 0.7971], ["In", 0.8998, 0.1039, 0.7093], ["O", 0.5708, 0.2216, 0.8385], ["O", 0.9462, 0.26, 0.9028], ["Si", 0.5323, 0.951, 0.7046], ["O", 0.9548, 0.7629, 0.8547], ["In", 0.923, 0.591, 0.8272], ["O", 0.4924, 0.5108, 0.637], ["O", 0.1563, 0.8001, 0.6922], ["O", 0.1925, 0.5543, 0.9121], ["O", 0.1207, 0.6387, 0.85], ["Si", 0.2666, 0.4216, 0.8325], ["In", 0.3425, 0.5174, 0.9337], ["Si", 0.9198, 0.5833, 0.9422], ["O", 0.4171, 0.4309, 0.9004], ["O", 0.1853, 0.328, 0.6388], ["In", 0.7795, 0.8773, 0.7847], ["O", 0.6332, 0.3128, 0.9657], ["In", 0.4892, 0.7848, 0.8329], ["O", 0.9785, 0.9829, 0.6363], ["Si", 0.4349, 0.656, 0.6705], ["O", 0.3718, 0.3283, 0.6861], ["O", 0.0353, 0.7094, 0.921], ["Si", 0.4568, 0.7779, 0.7595], ["Si", 0.6901, 0.308, 0.8636], ["O", 0.6915, 0.5129, 0.8093], ["O", 0.8558, 0.3828, 0.8491], ["O", 0.5288, 0.9263, 0.7397], ["In", 0.9634, 0.4206, 0.7538], ["O", 0.8412, 0.8909, 0.6854], ["O", 0.8459, 0.6562, 0.9639], ["Si", 0.6469, 0.822, 0.9264], ["O", 0.7979, 0.4652, 0.9216], ["O", 0.529, 0.4132, 0.7512], ["In", 0.5629, 0.5223, 0.8458], ["O", 0.7419, 0.6788, 0.765], ["O", 0.9222, 0.9994, 0.8158], ["In", 0.1942, 0.8542, 0.8594], ["O", 0.3582, 0.6707, 0.639], ["O", 0.6921, 0.0421, 0.6906], ["O", 0.8124, 0.0542, 0.8628], ["O", 0.5037, 0.5033, 0.9614], ["O", 0.0278, 0.5921, 0.7871], ["O", 0.4599, 0.0555, 0.7007], ["O", 0.2918, 0.1546, 0.6424], ["In", 0.0073, 0.1726, 0.9387], ["O", 0.0938, 0.1683, 0.6873], ["O", 0.176, 0.8221, 0.6371], ["O", 0.4956, 0.0318, 0.9621]]}, "structure_after_r2scan": {"lattice_angstrom": [[9.228, 5.328, 0.0], [-9.228, 5.328, 0.0], [0.0, 0.0, 45.49]], "sites_fractional": [["Si", 0.0001, 0.4984, 0.6039], ["Si", 0.1635, 0.8332, 0.6019], ["Si", 0.9971, 0.9985, 0.5996], ["Si", 0.1675, 0.3305, 0.6024], ["Si", 0.3342, 0.6641, 0.6034], ["Si", 0.3241, 0.1627, 0.6033], ["Si", 0.4988, 0.5058, 0.6029], ["Si", 0.6694, 0.836, 0.6012], ["Si", 0.4986, 0.0019, 0.6027], ["Si", 0.6644, 0.3344, 0.6026], ["Si", 0.8332, 0.6697, 0.602], ["Si", 0.8349, 0.1683, 0.6028], ["C", 0.1676, 0.6662, 0.5898], ["C", 0.3322, 0.0012, 0.589], ["C", 0.1641, 0.1654, 0.5878], ["C", 0.3321, 0.4992, 0.5886], ["C", 0.4995, 0.8338, 0.5898], ["C", 0.4954, 0.3341, 0.5907], ["C", 0.6653, 0.6666, 0.588], ["C", 0.8321, 0.0021, 0.5872], ["C", 0.6658, 0.1682, 0.5891], ["C", 0.8331, 0.5012, 0.5899], ["C", 0.9986, 0.8321, 0.5872], ["C", 0.0023, 0.334, 0.5891], ["Si", 0.167, 0.6661, 0.5477], ["Si", 0.3332, 0.0006, 0.5473], ["Si", 0.1663, 0.1664, 0.5467], ["Si", 0.3329, 0.4999, 0.5471], ["Si", 0.4998, 0.8334, 0.5475], ["Si", 0.4987, 0.3333, 0.5478], ["Si", 0.6663, 0.6663, 0.5469], ["Si", 0.8329, 0.0006, 0.5465], ["Si", 0.6666, 0.1669, 0.5474], ["Si", 0.8336, 0.5005, 0.5476], ["Si", 0.9995, 0.8326, 0.5465], ["Si", 0.0008, 0.3335, 0.5475], ["C", 0.1667, 0.5, 0.5333], ["C", 0.3333, 0.8333, 0.5333], ["C", 0.1667, 1.0, 0.5333], ["C", 0.3333, 0.3333, 0.5333], ["C", 0.5, 0.6667, 0.5333], ["C", 0.5, 0.1667, 0.5333], ["C", 0.6667, 0.5, 0.5333], ["C", 0.8333, 0.8333, 0.5333], ["C", 0.6667, 1.0, 0.5333], ["C", 0.8333, 0.3333, 0.5333], ["C", 0.0, 0.6667, 0.5333], ["C", 0.0, 0.1667, 0.5333], ["Si", 0.1667, 0.5, 0.4917], ["Si", 0.3333, 0.8333, 0.4917], ["Si", 0.1667, 1.0, 0.4917], ["Si", 0.3333, 0.3333, 0.4917], ["Si", 0.5, 0.6667, 0.4917], ["Si", 0.5, 0.1667, 0.4917], ["Si", 0.6667, 0.5, 0.4917], ["Si", 0.8333, 0.8333, 0.4917], ["Si", 0.6667, 1.0, 0.4917], ["Si", 0.8333, 0.3333, 0.4917], ["Si", 0.0, 0.6667, 0.4917], ["Si", 0.0, 0.1667, 0.4917], ["C", 0.1667, 0.6667, 0.4779], ["C", 0.3333, 0.0, 0.4779], ["C", 0.1667, 0.1667, 0.4779], ["C", 0.3333, 0.5, 0.4779], ["C", 0.5, 0.8333, 0.4779], ["C", 0.5, 0.3333, 0.4779], ["C", 0.6667, 0.6667, 0.4779], ["C", 0.8333, 0.0, 0.4779], ["C", 0.6667, 0.1667, 0.4779], ["C", 0.8333, 0.5, 0.4779], ["C", 0.0, 0.8333, 0.4779], ["C", 0.0, 0.3333, 0.4779], ["Si", 0.1667, 0.6667, 0.4364], ["Si", 0.3333, 0.0, 0.4364], ["Si", 0.1667, 0.1667, 0.4364], ["Si", 0.3333, 0.5, 0.4364], ["Si", 0.5, 0.8333, 0.4364], ["Si", 0.5, 0.3333, 0.4364], ["Si", 0.6667, 0.6667, 0.4364], ["Si", 0.8333, 0.0, 0.4364], ["Si", 0.6667, 0.1667, 0.4364], ["Si", 0.8333, 0.5, 0.4364], ["Si", 0.0, 0.8333, 0.4364], ["Si", 0.0, 0.3333, 0.4364], ["C", 1.0, 0.5, 0.4227], ["C", 0.1667, 0.8333, 0.4227], ["C", 0.0, 0.0, 0.4227], ["C", 0.1667, 0.3333, 0.4227], ["C", 0.3333, 0.6667, 0.4227], ["C", 0.3333, 0.1667, 0.4227], ["C", 0.5, 0.5, 0.4227], ["C", 0.6667, 0.8333, 0.4227], ["C", 0.5, 1.0, 0.4227], ["C", 0.6667, 0.3333, 0.4227], ["C", 0.8333, 0.6667, 0.4227], ["C", 0.8333, 0.1667, 0.4227], ["Si", 1.0, 0.5, 0.381], ["Si", 0.1667, 0.8333, 0.381], ["Si", 0.0, 0.0, 0.381], ["Si", 0.1667, 0.3333, 0.381], ["Si", 0.3333, 0.6667, 0.381], ["Si", 0.3333, 0.1667, 0.381], ["Si", 0.5, 0.5, 0.381], ["Si", 0.6667, 0.8333, 0.381], ["Si", 0.5, 1.0, 0.381], ["Si", 0.6667, 0.3333, 0.381], ["Si", 0.8333, 0.6667, 0.381], ["Si", 0.8333, 0.1667, 0.381], ["C", 0.1667, 0.6667, 0.3672], ["C", 0.3333, 0.0, 0.3672], ["C", 0.1667, 0.1667, 0.3672], ["C", 0.3333, 0.5, 0.3672], ["C", 0.5, 0.8333, 0.3672], ["C", 0.5, 0.3333, 0.3672], ["C", 0.6667, 0.6667, 0.3672], ["C", 0.8333, 0.0, 0.3672], ["C", 0.6667, 0.1667, 0.3672], ["C", 0.8333, 0.5, 0.3672], ["C", 0.0, 0.8333, 0.3672], ["C", 0.0, 0.3333, 0.3672], ["H", 0.1667, 0.6667, 0.3436], ["H", 0.3333, 0.0, 0.3436], ["H", 0.1667, 0.1667, 0.3436], ["H", 0.3333, 0.5, 0.3436], ["H", 0.5, 0.8333, 0.3436], ["H", 0.5, 0.3333, 0.3436], ["H", 0.6667, 0.6667, 0.3436], ["H", 0.8333, 0.0, 0.3436], ["H", 0.6667, 0.1667, 0.3436], ["H", 0.8333, 0.5, 0.3436], ["H", 0.0, 0.8333, 0.3436], ["H", 0.0, 0.3333, 0.3436], ["Si", 0.9996, 0.5033, 0.9992], ["Si", 0.1717, 0.833, 0.0019], ["Si", 0.9985, 0.9983, 0.0006], ["Si", 0.1697, 0.3361, 0.9992], ["Si", 0.3319, 0.6646, 0.0008], ["Si", 0.3317, 0.1643, 0.0021], ["Si", 0.5025, 0.5, 0.9981], ["Si", 0.6684, 0.8336, 0.9984], ["Si", 0.5007, 0.002, 0.0001], ["Si", 0.6627, 0.3294, 0.0013], ["Si", 0.8344, 0.6653, 1.0], ["Si", 0.8371, 0.1693, 0.9992], ["C", 0.1664, 0.665, 0.0147], ["C", 0.3357, 0.0007, 0.0153], ["C", 0.1658, 0.1668, 0.0135], ["C", 0.3366, 0.4999, 0.0133], ["C", 0.5012, 0.8344, 0.0124], ["C", 0.4984, 0.3337, 0.0142], ["C", 0.668, 0.6671, 0.0126], ["C", 0.8328, 0.9994, 0.0134], ["C", 0.6683, 0.1659, 0.0138], ["C", 0.8308, 0.4973, 0.0136], ["C", 0.0015, 0.8325, 0.0136], ["C", 0.0034, 0.3376, 0.0129], ["Si", 0.1662, 0.6657, 0.0556], ["Si", 0.334, 0.0001, 0.056], ["Si", 0.1664, 0.1669, 0.0553], ["Si", 0.3339, 0.4995, 0.055], ["Si", 0.5006, 0.8341, 0.0548], ["Si", 0.4996, 0.3339, 0.0555], ["Si", 0.6667, 0.6666, 0.0547], ["Si", 0.8328, 0.9995, 0.055], ["Si", 0.667, 0.1662, 0.0553], ["Si", 0.8328, 0.4991, 0.0552], ["Si", 0.9999, 0.8331, 0.0553], ["Si", 0.0009, 0.3346, 0.0547], ["C", 0.1667, 0.5, 0.0691], ["C", 0.3333, 0.8333, 0.0691], ["C", 0.1667, 1.0, 0.0691], ["C", 0.3333, 0.3333, 0.0691], ["C", 0.5, 0.6667, 0.0691], ["C", 0.5, 0.1667, 0.0691], ["C", 0.6667, 0.5, 0.0691], ["C", 0.8333, 0.8333, 0.0691], ["C", 0.6667, 1.0, 0.0691], ["C", 0.8333, 0.3333, 0.0691], ["C", 0.0, 0.6667, 0.0691], ["C", 0.0, 0.1667, 0.0691], ["Si", 0.1667, 0.5, 0.1107], ["Si", 0.3333, 0.8333, 0.1107], ["Si", 0.1667, 1.0, 0.1107], ["Si", 0.3333, 0.3333, 0.1107], ["Si", 0.5, 0.6667, 0.1107], ["Si", 0.5, 0.1667, 0.1107], ["Si", 0.6667, 0.5, 0.1107], ["Si", 0.8333, 0.8333, 0.1107], ["Si", 0.6667, 1.0, 0.1107], ["Si", 0.8333, 0.3333, 0.1107], ["Si", 0.0, 0.6667, 0.1107], ["Si", 0.0, 0.1667, 0.1107], ["C", 0.1667, 0.6667, 0.1246], ["C", 0.3333, 0.0, 0.1246], ["C", 0.1667, 0.1667, 0.1246], ["C", 0.3333, 0.5, 0.1246], ["C", 0.5, 0.8333, 0.1246], ["C", 0.5, 0.3333, 0.1246], ["C", 0.6667, 0.6667, 0.1246], ["C", 0.8333, 0.0, 0.1246], ["C", 0.6667, 0.1667, 0.1246], ["C", 0.8333, 0.5, 0.1246], ["C", 0.0, 0.8333, 0.1246], ["C", 0.0, 0.3333, 0.1246], ["Si", 0.1667, 0.6667, 0.1661], ["Si", 0.3333, 0.0, 0.1661], ["Si", 0.1667, 0.1667, 0.1661], ["Si", 0.3333, 0.5, 0.1661], ["Si", 0.5, 0.8333, 0.1661], ["Si", 0.5, 0.3333, 0.1661], ["Si", 0.6667, 0.6667, 0.1661], ["Si", 0.8333, 0.0, 0.1661], ["Si", 0.6667, 0.1667, 0.1661], ["Si", 0.8333, 0.5, 0.1661], ["Si", 0.0, 0.8333, 0.1661], ["Si", 0.0, 0.3333, 0.1661], ["C", 1.0, 0.5, 0.1798], ["C", 0.1667, 0.8333, 0.1798], ["C", 0.0, 0.0, 0.1798], ["C", 0.1667, 0.3333, 0.1798], ["C", 0.3333, 0.6667, 0.1798], ["C", 0.3333, 0.1667, 0.1798], ["C", 0.5, 0.5, 0.1798], ["C", 0.6667, 0.8333, 0.1798], ["C", 0.5, 1.0, 0.1798], ["C", 0.6667, 0.3333, 0.1798], ["C", 0.8333, 0.6667, 0.1798], ["C", 0.8333, 0.1667, 0.1798], ["Si", 1.0, 0.5, 0.2214], ["Si", 0.1667, 0.8333, 0.2214], ["Si", 0.0, 0.0, 0.2214], ["Si", 0.1667, 0.3333, 0.2214], ["Si", 0.3333, 0.6667, 0.2214], ["Si", 0.3333, 0.1667, 0.2214], ["Si", 0.5, 0.5, 0.2214], ["Si", 0.6667, 0.8333, 0.2214], ["Si", 0.5, 1.0, 0.2214], ["Si", 0.6667, 0.3333, 0.2214], ["Si", 0.8333, 0.6667, 0.2214], ["Si", 0.8333, 0.1667, 0.2214], ["C", 0.1667, 0.6667, 0.2353], ["C", 0.3333, 0.0, 0.2353], ["C", 0.1667, 0.1667, 0.2353], ["C", 0.3333, 0.5, 0.2353], ["C", 0.5, 0.8333, 0.2353], ["C", 0.5, 0.3333, 0.2353], ["C", 0.6667, 0.6667, 0.2353], ["C", 0.8333, 0.0, 0.2353], ["C", 0.6667, 0.1667, 0.2353], ["C", 0.8333, 0.5, 0.2353], ["C", 0.0, 0.8333, 0.2353], ["C", 0.0, 0.3333, 0.2353], ["H", 0.1667, 0.6667, 0.2588], ["H", 0.3333, 0.0, 0.2588], ["H", 0.1667, 0.1667, 0.2588], ["H", 0.3333, 0.5, 0.2588], ["H", 0.5, 0.8333, 0.2588], ["H", 0.5, 0.3333, 0.2588], ["H", 0.6667, 0.6667, 0.2588], ["H", 0.8333, 0.0, 0.2588], ["H", 0.6667, 0.1667, 0.2588], ["H", 0.8333, 0.5, 0.2588], ["H", 0.0, 0.8333, 0.2588], ["H", 0.0, 0.3333, 0.2588], ["O", 0.4079, 0.5895, 0.7428], ["Si", 0.2286, 0.2297, 0.663], ["O", 0.7346, 0.005, 0.9184], ["O", 0.1222, 0.1027, 0.9105], ["O", 0.1151, 0.7986, 0.7986], ["O", 0.4901, 0.092, 0.7778], ["O", 0.7101, 0.0697, 0.8029], ["O", 0.995, 0.49, 0.6394], ["O", 0.6452, 0.2792, 0.697], ["O", 0.4851, 0.2096, 0.9175], ["O", 0.628, 0.3903, 0.8709], ["O", 0.228, 0.0206, 0.8553], ["O", 0.3052, 0.5456, 0.8445], ["In", 0.0734, 0.4543, 0.8749], ["O", 0.182, 0.1131, 0.7874], ["Si", 0.789, 0.1187, 0.8916], ["O", 0.8524, 0.9118, 0.7414], ["O", 0.6912, 0.8361, 0.6373], ["In", 0.3755, 0.4066, 0.7233], ["O", 0.8721, 0.6044, 0.7017], ["O", 0.178, 0.3376, 0.9627], ["Si", 0.4886, 0.164, 0.9508], ["O", 0.7334, 0.7612, 0.9081], ["O", 0.6592, 0.3307, 0.6388], ["In", 0.2631, 0.0111, 0.8112], ["Si", 0.1621, 0.2443, 0.7765], ["In", 0.6824, 0.167, 0.6639], ["O", 0.4316, 0.9303, 0.8242], ["O", 0.8297, 0.6936, 0.6383], ["O", 0.4838, 0.7523, 0.9179], ["O", 0.7655, 0.3927, 0.7619], ["In", 0.8034, 0.8294, 0.8637], ["In", 0.1298, 0.9486, 0.9378], ["O", 0.3047, 0.7381, 0.7718], ["In", 0.7767, 0.7183, 0.717], ["O", 0.5792, 0.5855, 0.6914], ["O", 0.5438, 0.7556, 0.7886], ["Si", 0.6732, 0.4725, 0.7706], ["O", 0.0759, 0.7145, 0.7427], ["In", 0.135, 0.5028, 0.6698], ["O", 0.1886, 0.8352, 0.9664], ["Si", 0.5655, 0.0753, 0.8078], ["O", 0.8471, 0.1773, 0.9643], ["In", 0.6044, 0.4514, 0.9215], ["O", 0.2834, 0.929, 0.9081], ["O", 0.1741, 0.2762, 0.7419], ["Si", 0.1385, 0.7017, 0.7743], ["In", 0.3183, 0.195, 0.8864], ["O", 0.491, 0.7627, 0.6831], ["Si", 0.8412, 0.8463, 0.6501], ["O", 0.088, 0.2949, 0.8453], ["In", 0.904, 0.1274, 0.8236], ["O", 0.3236, 0.6545, 0.9654], ["O", 0.9997, 0.9987, 0.9644], ["In", 0.3067, 0.8991, 0.6665], ["O", 0.0243, 0.47, 0.7149], ["O", 0.4955, 0.007, 0.6391], ["O", 0.352, 0.3204, 0.8438], ["O", 0.602, 0.6972, 0.845], ["In", 0.2965, 0.7696, 0.9314], ["O", 0.9946, 0.5264, 0.9632], ["O", 0.6768, 0.1701, 0.8816], ["O", 0.3071, 0.4906, 0.6848], ["Si", 0.0261, 0.6249, 0.7116], ["In", 0.6042, 0.4204, 0.673], ["O", 0.0011, 0.2232, 0.7839], ["In", 0.6157, 0.1964, 0.7392], ["O", 0.8119, 0.1806, 0.7356], ["O", 0.6707, 0.8296, 0.9625], ["O", 0.8384, 0.1708, 0.6381], ["O", 0.3385, 0.1502, 0.9654], ["O", 0.2684, 0.3905, 0.7963], ["In", 0.9112, 0.0785, 0.7112], ["O", 0.5886, 0.2071, 0.8299], ["O", 0.9445, 0.2563, 0.901], ["Si", 0.5479, 0.9024, 0.7034], ["O", 0.913, 0.7204, 0.8568], ["In", 0.9384, 0.5894, 0.8253], ["O", 0.4999, 0.5251, 0.6399], ["O", 0.1604, 0.7044, 0.6883], ["O", 0.1947, 0.5565, 0.9113], ["O", 0.1213, 0.6456, 0.8528], ["Si", 0.2511, 0.386, 0.8317], ["In", 0.3408, 0.5113, 0.9341], ["Si", 0.9182, 0.5934, 0.9416], ["O", 0.4123, 0.4162, 0.9027], ["O", 0.1847, 0.3228, 0.6388], ["In", 0.7692, 0.8382, 0.7819], ["O", 0.6293, 0.3056, 0.9653], ["In", 0.446, 0.7471, 0.8298], ["O", 0.9803, 0.9835, 0.6352], ["Si", 0.4527, 0.6105, 0.6667], ["O", 0.3747, 0.2921, 0.6847], ["O", 0.0254, 0.7277, 0.9203], ["Si", 0.4448, 0.7315, 0.7592], ["Si", 0.6916, 0.2911, 0.8581], ["O", 0.6979, 0.4994, 0.8069], ["O", 0.8613, 0.3838, 0.8478], ["O", 0.5465, 0.8715, 0.7384], ["In", 0.9535, 0.3628, 0.757], ["O", 0.858, 0.8718, 0.6845], ["O", 0.8406, 0.6571, 0.9639], ["Si", 0.6529, 0.8312, 0.927], ["O", 0.8011, 0.4735, 0.9202], ["O", 0.5219, 0.373, 0.7526], ["In", 0.5636, 0.4915, 0.8416], ["O", 0.7387, 0.6419, 0.7605], ["O", 0.882, 0.9222, 0.819], ["In", 0.1231, 0.8124, 0.8761], ["O", 0.3425, 0.6487, 0.6399], ["O", 0.7056, 0.0181, 0.6909], ["O", 0.8079, 0.0311, 0.8643], ["O", 0.503, 0.4975, 0.9616], ["O", 0.0373, 0.5373, 0.7876], ["O", 0.4487, 0.9802, 0.7008], ["O", 0.291, 0.15, 0.6395], ["In", 0.0033, 0.1737, 0.9385], ["O", 0.094, 0.1602, 0.685], ["O", 0.1523, 0.836, 0.6371], ["O", 0.494, 0.0208, 0.9629]]}, "definitions": "The barrier for holes is the channel's valence edge less the insulator's, and that for electrons is the insulator's conduction edge less the channel's. By our own rule, the glass's valence edge passes over one filled level for every 20 anions, which in oxides usually puts it 0.2 to 0.7 eV under the highest, and with nitrogen can put it further. Its conduction edge passes over up to as many empty levels that are spread over fewer than ten atoms.", "run_times": ["r²SCAN and HSE06 on the channel's crystal (8 atoms): 8 s on 16 vCPUs (Intel Xeon).", "melt, quench and vibrations of the glass with PET-MAD, 6 runs (116 atoms): 1,939 to 2,180 s each on 4 vCPUs (AMD EPYC).", "r²SCAN relaxation of the glass in the DFT code, 6 runs (116 atoms): 152 to 757 s each on 16 vCPUs (AMD EPYC, Intel Xeon).", "levels of the glass in the DFT code, once with HSE06 and twice with dielectric-dependent PBE0, 6 runs (116 atoms): 244 to 493 s each on 16 vCPUs (AMD EPYC, Intel Xeon).", "melt and quench of the insulator on the channel with PET-MAD, 10 runs (288 atoms): 584 to 1,911 s each on 16 vCPUs (AMD EPYC, Intel Xeon).", "r²SCAN relaxation of the stack in the DFT code, 10 runs (384 atoms): 197 to 562 s each on 16 vCPUs (AMD EPYC, Intel Xeon)."]}